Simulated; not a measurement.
{"formula": "DyFeSi", "space_group": "P4/nmm", "property": "electric field gradients and quadrupole couplings", "method": {"name": "r²SCAN", "program": "our DFT code", "known_error": "In our tests on 74 crystals, none a known magnet or with a U, 83 quadrupole couplings lay typically 10% from the measured ones, but small ones can be far off, and in four salts with nearly degenerate d orbitals Fe's Mössbauer splittings were mostly 1.6 to 3 times too large."}, "notes": ["The gradients are for atoms at rest. Vzz is the tensor's principal value of largest size.", "The gradients are those of the magnetic state, whose order, uneven filling of the orbitals or slight distortion can give a site a gradient or an asymmetry that the structure's symmetry forbids. Where it makes a site's atoms differ, the largest is given.", "In our tests on five metals of lanthanides with 4f in the core, each relaxed in both codes, our DFT code's and VASP's gradients at atoms other than the lanthanide and Pt differed by up to a quarter, and small ones and their asymmetries by more.", "The remaining notes are on the crystal's structure and ground state.", "Dy is calculated as trivalent, with its 4f electrons held in the core, so their moment and levels are left out. Its PAW file is pslibrary's, regenerated with an added f projector that was set by agreement with VASP.", "r²SCAN puts the magnetic metals Cr, Fe and Co too low in energy beside many of their compounds, so one that has been made can seem unstable, most of all where that element is among its competing phases.", "r²SCAN can give a metal moments that are too large, or that the real one lacks, and can choose the wrong order."], "caution": "Some of these results are doubtful; see the notes after them.", "structure": {"origin_choice": 2, "cell": {"a": 4.058, "c": 6.561}, "sites": [["Dy", "2c", 0.25, 0.25, 0.3233], ["Fe", "2a", 0.75, 0.25, 0], ["Si", "2c", 0.25, 0.25, 0.8019]], "relaxed_in": "r²SCAN", "starting_structure": "a calculated one from the Materials Project"}, "values": {"sites": {"Dy": {"Vzz_1e21_V_per_m2": null}, "Fe": {"Vzz_1e21_V_per_m2": -0.39, "asymmetry": 0.74, "Vzz_axis": "at right angles to c"}, "Si": {"Vzz_1e21_V_per_m2": 0.58, "asymmetry": 0.72}}}, "ground_state": {"method": "r²SCAN", "program": "our DFT code", "energy_above_hull_meV_per_atom": 49, "magnetic_order_without_4f_moments": "antiferromagnetic"}, "notes_on_the_results": {"notes": ["In 10²¹ V/m², Vzz comes out as −2.08 (asymmetry 0.90) at Dy. That isn't given as a value, since the 4f electrons are frozen as a round shell, which leaves out their own gradient.", "By Löwdin's projections, Fe's d orbitals hold 6.82 electrons, and dxy + dx²−y² − (dxz + dyz)/2 − dz² is +0.02, with z along the axis of Vzz. These counts move charge from anions to cations, so they compare only between sites with like neighbours, and to about 0.03 electron. A positive imbalance makes Vzz more positive, but uneven p orbitals, which aren't counted, often outweigh it.", "At Si, a coarser mesh of k-points may change the gradient by up to a quarter, or by 0.04 × 10²¹ V/m² where it is small.", "Where the asymmetry is near 1, Vzz's sign and axis say little.", "The remaining notes are on the crystal's structure and ground state.", "Learned potentials relaxed some other structures of this formula and put them higher, and DFT didn't calculate them, so one may still be lower.", "In its magnetic order, a distortion strains the crystal by up to 0.7%, which is averaged out in the structure that is given."]}, "run_times": {"this_property": ["Our DFT code, r²SCAN single point with electric field gradients, 2 runs (12 atoms, spin-polarised): 31 s (420 k-points) and 55 s (864 k-points) on 16 vCPUs (AMD EPYC).", "Our DFT code, r²SCAN single point (12 atoms, 432 k-points, spin-polarised): 39 s on 16 vCPUs (AMD EPYC).", "Together these used 33 vCPU-minutes."]}}